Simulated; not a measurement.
{"formula": "VNi2", "space_group": "Immm", "property": "electric field gradients and quadrupole couplings", "method": {"name": "r²SCAN", "program": "our DFT code", "known_error": "In our tests on 74 crystals, 83 quadrupole couplings of various elements lay typically 10% from the measured ones, and within 25% four times in five, though small ones can be far off."}, "notes": ["The gradients are for atoms at rest. Vzz is the tensor's principal value of largest size. A coupling is the size of eQVzz/h, for the isotope's tabulated quadrupole moment Q (Stone, IAEA, INDC(NDS)-0833, 2021).", "The gradient at Ni is less sure than the known error says. In our repeats of gradients over 0.3 × 10²¹ V/m² that passed our other checks, our DFT code's and VASP's sizes differed by over a quarter at 17 of 48 sites of Ni and 12 of 44 of Ir, against 4% of all others."], "caution": "Some of these results are doubtful; see the notes after them.", "structure": {"cell": {"a": 2.501, "b": 3.534, "c": 7.535}, "sites": [["V", "2a", 0, 0, 0], ["Ni", "4i", 0, 0, 0.3318]], "relaxed_in": "r²SCAN", "starting_structure": "a measured one from the Crystallography Open Database"}, "values": {"sites": {"V": {"Vzz_1e21_V_per_m2": 1.21, "asymmetry": 0.88, "Vzz_axis": "along a (towards a neighbouring V)", "isotope": "51V", "quadrupole_coupling_size_MHz": 1.52, "highest_NQR_line_MHz": 0.299}, "Ni": {"Vzz_1e21_V_per_m2": 1.87, "asymmetry": 0.28, "isotope": "61Ni", "quadrupole_coupling_size_MHz": 7.32, "highest_NQR_line_MHz": 3.71}}}, "ground_state": {"method": "r²SCAN", "program": "our DFT code", "energy_above_hull_meV_per_atom": 0, "magnetic_order": "none"}, "notes_on_the_results": {"notes": ["By Löwdin's projections, V's d orbitals hold 4.02 electrons, and dxy + dx²−y² − (dxz + dyz)/2 − dz² is −0.16, with z along the axis of Vzz. These counts move charge from anions to cations, so they compare only between sites with like neighbours, and to about 0.03 electron. A positive imbalance makes Vzz more positive, but uneven p orbitals, which aren't counted, often outweigh it.", "At Ni, a coarser mesh of k-points may change the gradient by up to a quarter, or by 0.04 × 10²¹ V/m² where it is small.", "Where the asymmetry is near 1, Vzz's sign and axis say little."]}, "run_times": {"this_property": ["Our DFT code, r²SCAN single point with electric field gradients (3 atoms, 30,375 k-points): 25 s on 16 vCPUs (AMD EPYC).", "Our DFT code, r²SCAN single point with electric field gradients (3 atoms, 11,979 k-points): 26 s on 4 vCPUs (AMD EPYC).", "Our DFT code, r²SCAN single point (3 atoms, 6,561 k-points): 18 s on 4 vCPUs (AMD EPYC).", "Together these used 9.6 vCPU-minutes."]}}